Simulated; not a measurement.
{"material": "amorphous Ge₁₄Se₆₅S₂₁", "family": "selector and phase-change alloys", "design": {"base": "Se", "second": "S", "second_percent": 21, "third": "Ge", "third_percent": 14, "fourth": null, "fourth_percent": 0}, "nominal_atomic_percent": {"Ge": 14.0, "S": 21.0, "Se": 65.0}, "method": "One cell of this glass, which learned potentials quenched from the melt and DFT then relaxed. One cell's values scatter about the glass's. The melts were cooled under a load, which was chosen to bring six trial glasses near their measured densities. So fast a quench leaves more disorder than a real glass has, and the composition may really crystallise or unmix. VASP then calculated the cells in r²SCAN+rVV10 at one k-point, without spin. A cell counts as relaxed if no force is over 0.15 eV/Å. A learned potential proposes how the ions follow a strain or a field, and directions in which it slides are pinned. That can leave one cell's modulus a fifth too high. The moduli are Voigt's averages, an upper bound. Neighbours are counted within 0.4 Å of the sum of their covalent radii but not across four-membered rings, and their means are over the atoms. The mean bond length averages each kind of bond's median. The formation energy is from the elements' crystals and molecules, whose runs had their own cutoff and k-meshes, with no correction. The electrons' responses are plain r²SCAN's. The spectrum is of independent electrons on a finer mesh, with the empty bands raised by HSE06's shift. Tauc's line is fitted where α is 100,000 to 400,000 per cm. The index is at 1550 nm, from that spectrum alone. The index leaves out the defects' absorption, below the Tauc gap or under 0.25 eV in r²SCAN. A nearly gapless cell's index can be a fifth from the others'.", "check_against_measurements": {"summary": "Against measurements on chalcogenide films and glasses, this method's mean error, and its root-mean-square error in a change, were: density 3% low and 4% (32 cases, and 1 with no value); Young's modulus 14% low and 20% (32 cases); index 7% high and 11% (18 cases); dielectric constant κ 4% high and 24% (8 cases, and 2 with no value); Tauc gap 22% low and 29% (27 cases). Over amorphous materials of all sorts, they were 1% high and 2% for 50 bond lengths, and 1% high and 13% for 53 coordination numbers. Between like materials the Tauc gap did no better than predicting no change. There were too few cases to judge dielectric constant κ. No formation energy or thermal conductivity was compared.", "properties": {"density": {"bar": "met", "least_change_taken_as_resolved": "10%"}, "Young's modulus": {"bar": "missed, with an error in a change of 20%, against a bar of 13% and 44% for predicting no change", "least_change_taken_as_resolved": "22%"}, "refractive index": {"bar": "missed, with an error in a change of 11%, against a bar of 3.5% and 22% for predicting no change", "least_change_taken_as_resolved": "13%"}, "mean bond length": {"bar": "missed, with an error in a change of 2.7% among films, against a bar of 2% and 22% for predicting no change", "least_change_taken_as_resolved": "4%"}, "mean coordination number": {"bar": "missed, with an error in a change of 13% (15% among films), against a bar of 10% and 69% for predicting no change", "least_change_taken_as_resolved": "17%"}}, "failed": {"Tauc gap, between like materials": "an error in a change of 29%, against a bar of 9% and 24% for predicting no change"}}, "atoms_in_the_cell": {"Ge": 14, "S": 21, "Se": 65}, "density_g_per_cm3": 3.63, "youngs_modulus_gpa": 10.955, "mean_coordination": 2.28, "mean_bond_length_angstrom": 2.317, "formation_energy_ev_per_atom": -0.042, "bulk_modulus_gpa": 8.545, "shear_modulus_gpa": 4.258, "failures": [], "structure_from_the_learned_potential": {"cubic_cell_side_angstrom": 14.413, "positions_angstrom": {"Ge": [[4.586, 4.564, 7.399], [0.104, 7.593, 3.002], [2.105, 6.403, 1.153], [7.109, 10.747, 11.77], [9.282, 1.796, 7.136], [7.38, 4.379, 8.393], [7.255, 11.076, 3.492], [9.726, 12.32, 11.558], [9.212, 13.457, 5.036], [11.154, 8.508, 3.285], [5.075, 11.593, 5.911], [9.723, 3.21, 10.368], [1.124, 1.881, 4.976], [2.765, 11.429, 8.187]], "S": [[12.158, 1.955, 0.922], [6.502, 9.372, 10.091], [8.569, 0.865, 1.872], [9.13, 4.011, 7.03], [13.219, 0.364, 1.838], [5.591, 9.398, 5.734], [2.92, 11.958, 6.035], [4.063, 4.449, 5.243], [0.837, 9.544, 3.822], [6.779, 7.659, 11.179], [10.351, 11.165, 8.494], [8.246, 11.125, 1.508], [0.709, 3.831, 13.931], [8.958, 3.985, 1.462], [11.276, 12.234, 9.934], [7.981, 4.568, 10.517], [12.606, 6.943, 3.913], [9.962, 6.994, 6.163], [2.492, 4.882, 13.985], [11.296, 1.423, 6.235], [5.841, 2.806, 8.059]], "Se": [[9.106, 1.123, 9.395], [3.189, 0.283, 3.028], [7.519, 12.956, 10.992], [3.037, 1.842, 6.453], [10.914, 8.788, 0.933], [4.386, 12.812, 9.266], [1.029, 6.91, 11.59], [14.254, 10.33, 12.306], [12.392, 3.685, 2.194], [4.286, 1.297, 11.785], [6.219, 12.129, 7.935], [10.349, 2.714, 12.587], [13.051, 4.187, 11.047], [5.665, 5.859, 4.366], [1.365, 13.242, 3.194], [10.768, 6.658, 14.4], [11.737, 10.707, 4.039], [0.61, 12.219, 8.752], [8.688, 11.16, 5.409], [5.862, 9.165, 3.542], [0.19, 7.677, 0.637], [1.957, 1.376, 11.698], [9.292, 10.199, 12.505], [2.898, 4.999, 9.034], [11.985, 12.134, 14.228], [4.426, 4.838, 10.813], [8.594, 6.031, 0.711], [10.63, 13.779, 13.182], [13.551, 9.192, 6.98], [2.129, 0.876, 8.415], [3.375, 9.128, 8.531], [7.666, 0.209, 0.031], [1.444, 1.764, 13.97], [8.937, 8.049, 7.851], [1.589, 5.802, 3.389], [4.831, 6.881, 11.917], [5.555, 10.461, 13.59], [11.536, 4.261, 9.21], [13.738, 10.772, 2.783], [7.077, 9.429, 0.623], [10.214, 3.898, 3.246], [0.556, 7.328, 7.057], [5.322, 14.39, 0.688], [7.678, 0.683, 5.786], [2.694, 8.152, 6.519], [14.28, 1.585, 8.346], [14.001, 10.123, 9.109], [5.719, 12.819, 3.974], [2.042, 2.347, 2.854], [13.801, 13.617, 0.091], [9.819, 13.604, 2.719], [4.558, 13.72, 13.037], [11.161, 13.637, 6.411], [10.546, 8.98, 9.19], [12.638, 8.639, 12.283], [12.472, 2.04, 11.777], [13.446, 7.409, 10.441], [0.118, 3.811, 7.69], [9.133, 7.698, 4.258], [0.219, 14.092, 5.111], [1.895, 9.065, 11.925], [14.004, 3.645, 5.403], [4.219, 7.455, 1.161], [6.225, 6.289, 7.656], [5.336, 5.57, 2.09]]}}, "structure_relaxed_by_dft": {"cubic_cell_side_angstrom": 14.615, "positions_angstrom": {"Ge": [[4.883, 4.927, 7.527], [0.126, 7.177, 2.969], [2.076, 6.049, 0.993], [7.457, 10.951, 11.805], [9.419, 2.005, 6.771], [7.797, 4.656, 8.206], [7.283, 11.409, 3.301], [10.005, 12.658, 11.807], [9.209, 13.915, 4.638], [11.478, 8.505, 3.297], [5.248, 11.834, 5.882], [10.052, 3.074, 10.108], [1.203, 1.919, 5.508], [3.133, 11.662, 8.412]], "S": [[12.103, 1.911, 1.099], [6.976, 9.569, 10.083], [7.644, 1.176, 2.047], [9.399, 4.234, 6.694], [12.808, 0.414, 2.422], [5.933, 9.676, 5.676], [3.086, 12.131, 6.227], [3.959, 4.914, 5.489], [1.012, 9.07, 3.82], [7.333, 7.882, 11.182], [10.888, 11.863, 8.595], [8.175, 11.506, 1.255], [0.546, 3.554, 14.148], [8.751, 4.205, 1.383], [11.659, 12.72, 10.251], [8.618, 4.782, 10.27], [12.756, 6.76, 3.899], [10.199, 7.411, 6.365], [2.351, 4.542, 13.97], [11.427, 1.651, 5.842], [6.165, 3.138, 8.016]], "Se": [[9.174, 1.189, 8.976], [2.121, 14.061, 3.39], [7.817, 13.187, 11.056], [3.319, 1.99, 6.62], [11.074, 8.864, 0.966], [4.862, 13.087, 9.276], [0.809, 6.704, 11.628], [14.511, 10.107, 12.646], [12.187, 3.749, 2.229], [3.29, 0.587, 11.914], [6.565, 12.343, 7.814], [10.258, 2.406, 12.384], [13.085, 4.113, 11.376], [5.548, 6.158, 4.408], [0.142, 13.311, 4.352], [10.683, 6.794, 14.601], [12.342, 10.647, 3.914], [1.03, 12.401, 9.238], [8.888, 11.6, 5.076], [6.066, 9.378, 3.471], [0.152, 7.386, 0.615], [1.085, 0.335, 12.623], [9.613, 10.466, 12.653], [3.366, 5.316, 9.339], [11.605, 12.339, 0.407], [4.985, 5.111, 11.033], [8.5, 6.325, 0.806], [10.654, 14.029, 13.642], [14.262, 9.61, 7.073], [2.754, 1.129, 8.748], [3.743, 9.367, 8.741], [6.791, 0.897, 0.113], [1.071, 1.494, 0.061], [9.258, 8.669, 7.935], [1.525, 5.254, 3.171], [5.399, 7.178, 12.036], [5.792, 10.451, 13.496], [12.156, 3.79, 9.225], [14.324, 10.38, 2.637], [7.281, 9.605, 0.474], [9.993, 3.966, 3.166], [0.945, 7.65, 7.144], [4.798, 14.164, 0.521], [7.711, 0.89, 5.559], [3.111, 8.43, 6.704], [0.583, 2.114, 9.03], [14.534, 10.319, 9.309], [5.644, 13.047, 3.873], [1.646, 1.764, 3.186], [13.533, 13.577, 0.972], [9.308, 14.26, 2.267], [4.413, 13.41, 12.999], [11.299, 14.07, 5.754], [11.004, 9.629, 9.095], [12.806, 8.582, 12.381], [12.583, 1.988, 12.199], [13.538, 7.485, 10.402], [0.758, 4.238, 8.06], [9.42, 7.992, 4.374], [0.148, 14.573, 6.359], [1.854, 8.699, 12.137], [14.489, 3.867, 5.887], [4.129, 7.243, 1.049], [6.59, 6.607, 7.656], [5.357, 5.558, 2.179]]}}, "run_times": ["melt and quench on a learned NEP in LAMMPS, and an anneal on PET-MAD-S 1.6, 6 runs (100 atoms): 856 to 919 s each on 4 vCPUs (AMD EPYC).", "r²SCAN+rVV10 relaxation in VASP, 6 runs (100 atoms): 523 to 2,269 s each on 16 vCPUs (AMD EPYC, Intel Xeon).", "r²SCAN response to a field in VASP, 4 runs (100 atoms): 1,241 to 2,658 s each on 16 vCPUs (AMD EPYC, Intel Xeon).", "r²SCAN+rVV10 force constants in VASP, 4 runs (100 atoms): 645 to 977 s each on 16 vCPUs (AMD EPYC).", "r²SCAN+rVV10 elastic constants in VASP, 6 runs (100 atoms): 992 to 1,893 s each on 16 vCPUs (AMD EPYC, Intel Xeon).", "HSE06 levels in VASP, 4 runs (100 atoms): 175 to 280 s each on 16 vCPUs (AMD EPYC, Intel Xeon).", "r²SCAN optical spectrum in VASP, 4 runs (100 atoms): 533 to 637 s each on 16 vCPUs (AMD EPYC, Intel Xeon)."]}